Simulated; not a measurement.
{"what": "The least recoil energy that knocks H₂S off a surface, as in sputtering and in the ion step of plasma atomic layer etching", "surface": "zinc-blende ZnS(110), with one H₂S for each top Zn, a third of them split into SH and H", "kick": "It's given to the group H₂S, led by its S, along the outward normal. All its atoms get the same velocity, whereas a real collision usually hits one. Of a recoil of the S alone, only 94% would be the motion of the group as a whole, so its threshold could be quite different.", "series": "Other records change the material, its ending, the modifier, its coverage, the kicked atoms or the angle.", "method": "Born–Oppenheimer molecular dynamics in plane-wave PAW DFT, with r²SCAN in VASP, a cutoff of 400 eV and no dipole correction. It has a shifted 2×2 mesh, Gaussian smearing of 0.08 eV, whose free energy it follows, and the PAW files H, S and Zn.", "search": "The kicked atoms are given one common velocity, and the rest start still, at 0 K. Velocity Verlet moves them on VASP's forces, with no thermostat and a time step that keeps each move under about 0.1 Å. As bonds stretch, the electrons are solved again from spin-polarised starts, and a lower state is taken. A trial near the threshold then goes back to about where that state became the lower. The energy that it still gains is added to the outward motion of the kicked atoms and their ligands. A trial ends once the leading atom has turned back, or has come clear, with whatever it carries, by 2.5 Å more than the covalent radii's sum and at least 4 Å, or by 0.8 Å less once it's over the whole slab and pulled by under 0.2 eV/Å. One that does neither in 1.6 ps or 700 steps, or that nears the slab's next image, counts as not leaving. One that is clear counts as leaving if it has energy to spare. That is its kinetic energy along the normal, less the binding that remains and the numerical drift of the total energy, of which a hot molecule, or one with atoms that weren't kicked, is charged only its rise's share. The binding comes from the slab and the fragment calculated apart, each neutral and as it stands. Kicks are tried until one that takes it off and one that doesn't lie within 6%. That assumes that a stronger kick never does less, which can fail where the atom runs into others or can take them with it. Where that seemed likely, a weaker kick was tried too.", "limits": "This is one site and one direction, and counts only the first flight. What leaves is taken to be neutral, and the electrons stay in their lowest state that was found. Their total spin is free to change, which a real flight may be too quick for, and would then cost more. There are no vibrations, which would spread the threshold, and no spin–orbit coupling, which would lower it for a heavy open-shell atom. It isn't the ion energy at which sputtering begins, since an ion passes on only part of its energy, and that has to be turned outwards.", "check_against_measurements": "Three thresholds in r²SCAN were checked against electron-beam damage. A threshold's largest part is the energy to free an atom, which was checked by 24 elements' cohesive energies, without zero-point or spin–orbit terms. In r²SCAN those are a mean of 0.36 eV (6%) off, and the differences between elements 0.51 eV (25%), of which 94% have the right sign. The three thresholds meet the marks that were set beforehand, and those differences miss theirs, of 20%. Neither check has a surface of this sort, so it's unchecked.", "slab": "Zn₃₀H₁₂S₃₆, over 122 Å². The slab was cut from the bulk crystal, with 5 atomic layers and a bare, relaxed back. The lowest 2 are held. The top's arrangement is the lowest in DFT of several that annealing with the learned potential PET-MAD-S proposed. Its whole H₂S molecules would probably leave at the temperatures of deposition. Its lattice is r²SCAN+rVV10's, from our DFT code. Its free atoms were relaxed in r²SCAN in VASP, to a largest force of 0.04 eV/Å.", "threshold_in_r²SCAN": {"eV": 0.829, "between_eV": [0.8156, 0.8605], "found": "where the spare energy vanishes, by interpolation", "the_S_leaves_just_above_it_as": "H₂S", "ratio_to_the_frozen_removal_energy": 0.88}, "the_kicked_atoms": {"about": "In r²SCAN, before the kick. Bonds are judged by distance, up to 1.25 times the covalent radii's sum, but none is counted between a compound's cations, and only one for an H on a non-metal. Bader's charges scatter by about 0.1 e between like atoms.", "kicked_mass_Da": 34.1, "depth_of_the_S_under_the_highest_atom_Å": 0.76, "bonds_to_the_rest_Å": {"S–Zn": [2.47]}, "bonds_within_the_group_Å": {"S–H": [1.36, 1.37]}, "Bader_charges_e": {"the_kicked_S": -0.15, "the_whole_group": 0.06, "mean_of_the_atoms_that_hold_it": {"Zn": 0.92}}, "the_slab's_gap_on_these_k_points_eV": 3.72}, "frozen_removal_energy": {"about": "The energy to take the kicked atoms far away with every atom frozen, theirs and the slab's, as single points on the r²SCAN structure. The slab and the free atoms are each neutral, and each the lowest that a few starting spins led to. The other methods start from r²SCAN's electronic states, and only rVV10 has long-range dispersion. Nothing relaxes, so it's more than a desorption energy.", "eV": {"r²SCAN": 0.94, "r²SCAN+rVV10": 1.14, "PBEsol": 1.02, "RPBE": 0.37, "HSE06": 0.75}, "the_methods": "agree that it costs energy", "spread_eV": 0.77, "spread_%_of_r²SCAN's": 81.6, "moments_in_r²SCAN_μB": {"free H₂S": 0, "the slab that is left": 0.0}}, "trials_in_r²SCAN": [{"kick_eV": 0.8156, "outcome": "H₂S comes clear, but would fall back", "after_fs": 219, "steps_calculated": 100, "highest_rise_of_the_group's_centre_Å": 2.5, "kinetic_energy_along_the_normal_eV": 0.08, "binding_that_remains_eV": 0.07, "spare_eV": -0.01, "drift_of_the_total_energy_%_of_the_kick": 2.7}, {"kick_eV": 0.8605, "outcome": "H₂S leaves", "after_fs": 201, "steps_calculated": 92, "highest_rise_of_the_group's_centre_Å": 2.55, "kinetic_energy_along_the_normal_eV": 0.12, "binding_that_remains_eV": 0.07, "spare_eV": 0.03, "drift_of_the_total_energy_%_of_the_kick": 2.7}, {"kick_eV": 0.9696, "outcome": "H₂S leaves", "after_fs": 161, "steps_calculated": 74, "highest_rise_of_the_group's_centre_Å": 2.5, "kinetic_energy_along_the_normal_eV": 0.22, "binding_that_remains_eV": 0.07, "spare_eV": 0.12, "drift_of_the_total_energy_%_of_the_kick": 2.5}, {"kick_eV": 1.616, "outcome": "H₂S leaves", "after_fs": 100, "steps_calculated": 46, "highest_rise_of_the_group's_centre_Å": 2.5, "kinetic_energy_along_the_normal_eV": 0.85, "binding_that_remains_eV": 0.08, "spare_eV": 0.74, "drift_of_the_total_energy_%_of_the_kick": 1.4}], "the_slowest_flight_that_left": {"about": "In r²SCAN, after the kick of 0.8605 eV. The rise, the kinetic energy and the pull are along the normal, for the centre of mass of the kicked atoms with any ligands that hung on them, less any that have broken away. Their moment is that within the PAW spheres, which hold only part of it.", "columns": ["fs", "rise_Å", "kinetic_energy_eV", "the_cell's_potential_energy_eV", "pull_back_eV_per_Å", "moment_μB"], "rows": [[24.99, 0.53, 0.66, 0.19, 0.55, 0.0], [53.59, 1.02, 0.41, 0.43, 0.43, 0.0], [90.99, 1.52, 0.25, 0.58, 0.25, 0.0], [137.19, 2.0, 0.16, 0.6, 0.13, 0.0], [194.39, 2.5, 0.12, 0.69, 0.03, 0.0]], "hardest_pull_eV_per_Å": 0.56, "at_a_rise_of_Å": 0.61, "as_H₂S_comes_clear": {"angle_from_the_normal_deg": 16, "kinetic_energy_of_its_sideways_motion_eV": 0.01, "kinetic_energy_of_its_rotation_and_vibration_eV": 0.0, "kinetic_energy_of_the_slab_eV": 0.06, "largest_move_of_an_atom_of_the_slab_Å": 0.48}}, "tests_of_the_method": {"The frozen removal energy in r²SCAN on a Γ-centred 3×3 mesh": {"eV": 0.94, "difference_eV": 0.0, "difference_%": 0.0}}, "structure": {"about": "In Å, with atoms counted from 0.", "cell": [[11.391, 0.0, 0.0], [0.0, 10.739, 0.0], [0.0, 0.0, 24.5]], "symbols": ["Zn", "Zn", "Zn", "Zn", "Zn", "Zn", "S", "S", "S", "S", "S", "S", "Zn", "Zn", "Zn", "Zn", "Zn", "Zn", "S", "S", "S", "S", "S", "S", "Zn", "Zn", "Zn", "Zn", "Zn", "Zn", "S", "S", "S", "S", "S", "S", "Zn", "Zn", "Zn", "Zn", "Zn", "Zn", "S", "S", "S", "S", "S", "S", "Zn", "Zn", "Zn", "Zn", "Zn", "Zn", "S", "S", "S", "S", "S", "S", "S", "H", "S", "H", "S", "H", "S", "H", "S", "H", "S", "H", "H", "H", "H", "H", "H", "H"], "positions": [[7.589, 10.366, 2.572], [7.592, 4.996, 2.572], [11.387, 10.363, 2.576], [0.001, 4.998, 2.58], [3.789, 10.368, 2.58], [3.793, 4.993, 2.576], [9.492, 3.94, 2.0], [9.487, 9.304, 2.002], [1.895, 3.932, 2.009], [1.895, 9.301, 2.009], [5.694, 3.935, 2.002], [5.688, 9.309, 2.0], [9.492, 2.686, 3.937], [9.491, 8.056, 3.943], [1.89, 2.691, 3.958], [1.901, 8.06, 3.958], [5.69, 2.686, 3.943], [5.688, 8.055, 3.937], [-0.001, 6.712, 4.073], [11.386, 1.336, 4.069], [3.794, 6.706, 4.069], [3.791, 1.343, 4.074], [7.59, 6.71, 4.067], [7.591, 1.341, 4.067], [11.385, 5.367, 5.998], [11.382, 10.751, 5.993], [3.789, 5.355, 6.005], [3.798, 10.718, 6.009], [7.624, 5.378, 5.994], [7.616, 10.731, 5.997], [1.885, 9.381, 5.919], [1.895, 4.01, 5.92], [5.701, 9.377, 5.912], [5.71, 4.019, 5.905], [9.503, 9.366, 5.934], [9.493, 3.995, 5.927], [1.913, 7.965, 7.751], [1.902, 2.757, 7.877], [5.71, 8.107, 7.865], [5.694, 2.614, 7.738], [9.552, 8.094, 7.897], [9.461, 2.727, 7.893], [3.783, 1.342, 7.861], [3.823, 6.703, 7.868], [7.6, 1.314, 7.89], [7.617, 6.74, 7.864], [11.384, 1.365, 7.864], [11.393, 6.667, 7.912], [4.031, 0.088, 9.803], [3.517, 5.443, 9.814], [7.641, 10.555, 9.683], [7.661, 5.338, 9.695], [11.306, 10.713, 9.689], [11.36, 5.133, 9.703], [5.602, 4.138, 9.574], [5.738, 9.309, 9.824], [9.411, 3.914, 9.87], [9.552, 9.292, 9.883], [1.859, 3.884, 9.86], [1.975, 9.496, 9.584], [3.879, 1.394, 11.677], [4.198, 0.399, 12.523], [3.607, 6.689, 11.727], [4.234, 7.739, 11.16], [7.692, 1.177, 11.743], [6.381, 1.546, 11.684], [7.367, 6.686, 11.702], [6.877, 7.783, 11.039], [0.231, 1.281, 11.721], [0.223, 0.204, 12.527], [11.298, 6.488, 11.769], [10.835, 7.628, 11.193], [5.525, 3.315, 10.638], [6.093, 6.286, 11.975], [8.189, 2.306, 11.155], [1.231, 6.84, 11.723], [1.617, 1.341, 11.697], [2.043, 8.651, 10.635]], "held_atoms": [0, 1, 2, 3, 4, 5, 6, 7, 8, 9, 10, 11, 12, 13, 14, 15, 16, 17, 18, 19, 20, 21, 22, 23], "kicked_atoms": [70, 71, 75], "direction_of_the_kick": [0, 0, 1], "moves_of_over_0.2_Å_by_the_end_of_the_trial_at_0.8605_eV": {"Zn 53": [0.03, -0.28, -0.39], "S 70": [-0.05, -0.4, 2.58], "H 71": [-0.33, -0.65, 2.47], "H 74": [-0.1, -0.04, 0.21], "H 75": [-0.3, -0.54, 1.85]}}, "run_times": ["r²SCAN relaxation in VASP (78 atoms): 1,166 s on 32 vCPUs (AMD EPYC).", "single point in VASP (r²SCAN), 8 runs (75 to 78 atoms): 113 to 503 s each on 32 vCPUs (AMD EPYC, Intel Xeon).", "single points of a free atom or molecule in VASP, in several spin states (r²SCAN), 5 runs (3 atoms): 40 to 74 s each on 16 vCPUs (AMD EPYC, Intel Xeon).", "a leg of a r²SCAN trajectory in VASP, 7 runs (78 atoms): 507 to 4,601 s each on 32 vCPUs (AMD EPYC, Intel Xeon).", "single points in VASP (r²SCAN, r²SCAN+rVV10, PBEsol, RPBE), 2 runs (75 to 78 atoms): 349 to 364 s each on 32 vCPUs (AMD EPYC).", "single points of a free atom or molecule in VASP, in several spin states (r²SCAN, r²SCAN+rVV10, PBEsol, RPBE) (3 atoms): 51 s on 16 vCPUs (AMD EPYC).", "r²SCAN single point in VASP, with Bader's charges by critic2 (78 atoms): 139 s on 32 vCPUs (Intel Xeon).", "single points in VASP (r²SCAN, HSE06), 2 runs (75 to 78 atoms): 2,250 to 2,796 s each on 32 vCPUs (AMD EPYC, Intel Xeon).", "single points of a free atom or molecule in VASP, in several spin states (r²SCAN, HSE06) (3 atoms): 52 s on 16 vCPUs (Intel Xeon)."]}